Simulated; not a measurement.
{"material": "Mg(0001) on VC(001) (rock salt structure)", "family": "metal films on conducting carbides and nitrides", "design": {"metal": "Mg(0001)", "substrate": "VC(001)"}, "interface": "Mg(0001) on VC(001) (rock salt structure)", "metal_structure": "hcp", "model": "A clean film on a clean face, at 0 K. It is strained to a common cell with at least six of its atoms to a layer, and never to a smaller one or a multiple of that, even where the two lattices match, so it usually meets the face at many different sites. The work of adhesion is the work to part them, or twice the metal's surface energy if that is less. The contact angle follows from it by the Young–Dupré equation.", "method": "r²SCAN+rVV10 with PAW at 450 eV, in the DFT code. The learned potential PET-MAD searched for the face's reconstruction and the film's placing, and DFT relaxed the lowest that it found, with the ceramic's lower half held and the film's outer layers rigid. There is no dipole correction. Each material's crystal and surface energy, and an insulator's band edges, were calculated once beforehand, and aren't among this design's timed runs.", "check_against_measurements": {"summary": "The work of adhesion was compared with published wetting, mostly read at second hand (Samsonov 1980, Xiao 1996, Nicholas 1998, Frage 2002, and others). Nearly all is of liquid drops, whose works were divided by 0.78, the median ratio of the liquids' measured tensions to the calculated surface energies. Only six pairs on these crystals were scored, too few for a verdict. Changes between Ag, Cu, Co and Ni on TiN were 0.89 J/m² off, against 1.68 for predicting none. The one change of substrate was 2.7 J/m² off, against a single doubtful angle for Co on ZrN, so the least change is supported only for a change of metal. On TiN and TiC, Ag, Cu, Co and Sn came out 0.5 to 1.2 J/m² too high. Pairs that reacted in the laboratory or were disputed were left out, though some are allowed here, such as Co on TiC. The angle was not scored, and the height is unchecked. Those six are all on the rock salt structure. Two that were found later, Cu on Mo₂C and Ag on Ti₂SnC, were missed by 0.1 and 0.2 J/m². The second was calculated to wet fully, so its value is just twice silver's surface energy. The other structures are unchecked, as are films of Sb, Bi and compounds.", "properties": {"work of adhesion": {"bar": "missed, with an error in a change of 1.30 J/m² where at most 0.45 was allowed, on 4 independent changes where 8 were needed", "least_change_taken_as_resolved": "1.5 J/m²"}}}, "known_limit": "The work to part is the strained film's, while the metal's surface energy is the unstrained one. The contact angle, the cap on the work of adhesion and any interface energy therefore mix the two, and may be biased where the strain changes the film's area by over 5%, as it does in this cell. The size of that bias wasn't calculated.", "work_of_adhesion_J_per_m2": 1.33, "work_to_part_J_per_m2": 1.97, "work_to_part_before_sides_relax_J_per_m2": 2.04, "work_to_part_by_PET_MAD_J_per_m2": 1.71, "given_back_as_sides_relax_J_per_m2": {"film": 0.04, "ceramic": 0.03}, "contact_angle_degrees": 0, "metal_surface_energy_J_per_m2": 0.66, "ceramic_surface_energy_mean_of_both_faces_J_per_m2": 1.71, "first_layer_above_highest_ceramic_atom_angstrom": 2.11, "first_layer_to_nearest_ceramic_atom": {"Mg–C": {"least_angstrom": 2.22, "mean_angstrom": 2.31, "film_atoms": 11, "film_atoms_near_the_least": 11, "near_means_within_angstrom": 0.35}, "Mg–V": {"least_angstrom": 2.82, "mean_angstrom": 2.95, "film_atoms": 11, "film_atoms_near_the_least": 11, "near_means_within_angstrom": 0.35}}, "in_the_top_angstrom_of_a_cell_of_the_bare_face": "1 C and 1 V", "area_angstrom2": 102.8, "film_principal_strains": [0.0613, 0.0026], "angle_as_laid_between_film_shortest_in_plane_bond_and_face_shortest_repeat_degrees": 0.0, "k_mesh": [5, 2, 1], "structure_relaxed_by_PET_MAD": {"cell_angstrom": [[-5.852, 0.0, 0.0], [-2.926, -17.557, 0.0], [0.0, 0.0, 27.094]], "elements": ["C", "C", "C", "C", "C", "C", "C", "C", "C", "C", "C", "C", "V", "V", "V", "V", "V", "V", "V", "V", "V", "V", "V", "V", "C", "C", "C", "C", "C", "C", "C", "C", "C", "C", "C", "C", "V", "V", "V", "V", "V", "V", "V", "V", "V", "V", "V", "V", "C", "C", "C", "C", "C", "C", "C", "C", "C", "C", "C", "C", "V", "V", "V", "V", "V", "V", "V", "V", "V", "V", "V", "V", "C", "C", "C", "C", "C", "C", "C", "C", "C", "C", "C", "C", "V", "V", "V", "V", "V", "V", "V", "V", "V", "V", "V", "V", "Mg", "Mg", "Mg", "Mg", "Mg", "Mg", "Mg", "Mg", "Mg", "Mg", "Mg", "Mg", "Mg", "Mg", "Mg", "Mg", "Mg", "Mg", "Mg", "Mg", "Mg", "Mg", "Mg", "Mg", "Mg", "Mg", "Mg", "Mg", "Mg", "Mg", "Mg", "Mg", "Mg", "Mg", "Mg", "Mg", "Mg", "Mg", "Mg", "Mg", "Mg", "Mg", "Mg", "Mg"], "positions_angstrom": [[-4.39, -13.168, 5.5], [-4.39, -10.242, 5.5], [-4.39, -7.316, 5.5], [-4.39, -4.39, 5.5], [-4.39, -1.464, 5.5], [-7.316, -13.168, 5.5], [-7.316, -10.242, 5.5], [-1.464, -7.316, 5.5], [-1.464, -4.39, 5.5], [-1.464, -1.464, 5.5], [-4.39, -16.095, 5.5], [-7.316, -16.095, 5.5], [-5.853, -14.631, 5.676], [-5.853, -11.705, 5.676], [-5.853, -8.779, 5.676], [-5.853, -5.853, 5.676], [-5.853, -2.926, 5.676], [-2.927, -14.631, 5.676], [-2.927, -11.705, 5.676], [-2.927, -8.779, 5.676], [-2.927, -5.853, 5.676], [-2.927, -2.926, 5.676], [-2.927, -0.0, 5.676], [-0.0, -0.0, 5.676], [-5.852, -14.631, 7.616], [-5.852, -11.705, 7.616], [-5.852, -8.778, 7.616], [-5.852, -5.852, 7.616], [-5.852, -2.926, 7.616], [-2.926, -14.631, 7.616], [-2.926, -11.705, 7.616], [-2.926, -8.778, 7.616], [-2.926, -5.852, 7.616], [-2.926, -2.926, 7.616], [-2.926, 0.0, 7.616], [-0.0, 0.0, 7.616], [-4.389, -13.168, 7.616], [-4.389, -10.242, 7.616], [-4.389, -7.316, 7.616], [-4.389, -4.389, 7.616], [-4.389, -1.463, 7.616], [-7.316, -13.168, 7.616], [-7.316, -10.242, 7.616], [-1.463, -7.316, 7.616], [-1.463, -4.389, 7.616], [-1.463, -1.463, 7.616], [-4.389, -16.094, 7.616], [-7.316, -16.094, 7.616], [-4.386, -13.172, 9.672], [-4.387, -10.249, 9.675], [-4.388, -7.322, 9.679], [-4.389, -4.394, 9.679], [-4.391, -1.464, 9.675], [-7.32, -13.171, 9.671], [-7.318, -10.245, 9.674], [-1.463, -7.316, 9.679], [-1.461, -4.387, 9.679], [-1.46, -1.46, 9.676], [-4.386, -16.094, 9.672], [-7.319, -16.095, 9.671], [-5.872, -14.63, 9.647], [-5.869, -11.706, 9.649], [-5.863, -8.782, 9.658], [-5.854, -5.853, 9.667], [-5.844, -2.922, 9.669], [-2.912, -14.631, 9.66], [-2.913, -11.709, 9.665], [-2.917, -8.783, 9.669], [-2.925, -5.852, 9.667], [-2.935, -2.921, 9.66], [-2.943, 0.003, 9.65], [0.013, 0.005, 9.666], [-5.855, -14.631, 11.799], [-5.854, -11.706, 11.803], [-5.853, -8.777, 11.811], [-5.853, -5.844, 11.829], [-5.854, -2.912, 11.865], [-2.932, -14.63, 11.967], [-2.931, -11.716, 11.926], [-2.928, -8.794, 11.871], [-2.926, -5.863, 11.833], [-2.926, -2.93, 11.812], [-2.928, 0.001, 11.804], [-0.004, 0.012, 11.916], [-4.405, -13.175, 11.612], [-4.398, -10.26, 11.616], [-4.392, -7.332, 11.622], [-4.386, -4.396, 11.624], [-4.381, -1.463, 11.625], [-7.304, -13.169, 11.623], [-7.307, -10.245, 11.624], [-1.459, -7.313, 11.625], [-1.464, -4.376, 11.622], [-1.47, -1.447, 11.617], [-4.404, -16.088, 11.611], [-7.304, -16.094, 11.622], [-2.946, -3.236, 13.987], [-0.01, -2.116, 13.998], [-2.967, -0.152, 13.981], [-2.938, -6.386, 13.995], [-0.014, -5.362, 13.996], [-2.935, -9.649, 13.992], [-5.874, -8.497, 13.987], [-2.941, -12.995, 13.971], [-5.896, -11.576, 13.98], [-2.941, -16.334, 13.973], [-5.908, -14.643, 13.976], [-4.078, -4.993, 16.48], [-1.148, -3.566, 16.474], [-4.062, -1.827, 16.488], [-4.072, -8.19, 16.472], [-1.15, -6.758, 16.48], [-4.053, -11.417, 16.458], [-1.134, -9.921, 16.487], [-4.048, -14.659, 16.452], [-6.98, -13.076, 16.486], [-1.13, -0.342, 16.462], [-6.982, -16.229, 16.487], [-3.017, -3.486, 19.032], [-0.091, -1.889, 19.032], [-3.017, -0.293, 19.032], [-3.017, -6.678, 19.032], [-0.091, -5.082, 19.032], [-3.017, -9.87, 19.032], [-5.943, -8.274, 19.032], [-3.017, -13.062, 19.032], [-5.943, -11.466, 19.032], [-3.017, -16.254, 19.032], [-5.943, -14.658, 19.032], [-3.992, -5.082, 21.594], [-1.066, -3.486, 21.594], [-3.992, -1.889, 21.594], [-3.992, -8.274, 21.594], [-1.066, -6.678, 21.594], [-3.992, -11.466, 21.594], [-1.066, -9.87, 21.594], [-3.992, -14.658, 21.594], [-6.919, -13.062, 21.594], [-1.066, -0.293, 21.594], [-6.919, -16.254, 21.594]]}, "structure_relaxed_by_DFT": {"cell_angstrom": [[-5.852, 0.0, 0.0], [-2.926, -17.557, 0.0], [0.0, 0.0, 27.094]], "elements": ["C", "C", "C", "C", "C", "C", "C", "C", "C", "C", "C", "C", "V", "V", "V", "V", "V", "V", "V", "V", "V", "V", "V", "V", "C", "C", "C", "C", "C", "C", "C", "C", "C", "C", "C", "C", "V", "V", "V", "V", "V", "V", "V", "V", "V", "V", "V", "V", "C", "C", "C", "C", "C", "C", "C", "C", "C", "C", "C", "C", "V", "V", "V", "V", "V", "V", "V", "V", "V", "V", "V", "V", "C", "C", "C", "C", "C", "C", "C", "C", "C", "C", "C", "C", "V", "V", "V", "V", "V", "V", "V", "V", "V", "V", "V", "V", "Mg", "Mg", "Mg", "Mg", "Mg", "Mg", "Mg", "Mg", "Mg", "Mg", "Mg", "Mg", "Mg", "Mg", "Mg", "Mg", "Mg", "Mg", "Mg", "Mg", "Mg", "Mg", "Mg", "Mg", "Mg", "Mg", "Mg", "Mg", "Mg", "Mg", "Mg", "Mg", "Mg", "Mg", "Mg", "Mg", "Mg", "Mg", "Mg", "Mg", "Mg", "Mg", "Mg", "Mg"], "positions_angstrom": [[-4.39, -13.168, 5.5], [-4.39, -10.242, 5.5], [-4.39, -7.316, 5.5], [-4.39, -4.39, 5.5], [-4.39, -1.464, 5.5], [-7.316, -13.168, 5.5], [-7.316, -10.242, 5.5], [-1.464, -7.316, 5.5], [-1.464, -4.39, 5.5], [-1.464, -1.464, 5.5], [-4.39, -16.095, 5.5], [-7.316, -16.095, 5.5], [-5.853, -14.631, 5.676], [-5.853, -11.705, 5.676], [-5.853, -8.779, 5.676], [-5.853, -5.853, 5.676], [-5.853, -2.926, 5.676], [-2.927, -14.631, 5.676], [-2.927, -11.705, 5.676], [-2.927, -8.779, 5.676], [-2.927, -5.853, 5.676], [-2.927, -2.926, 5.676], [-2.927, -0.0, 5.676], [-0.0, -0.0, 5.676], [-5.852, -14.631, 7.616], [-5.852, -11.705, 7.616], [-5.852, -8.778, 7.616], [-5.852, -5.852, 7.616], [-5.852, -2.926, 7.616], [-2.926, -14.631, 7.616], [-2.926, -11.705, 7.616], [-2.926, -8.778, 7.616], [-2.926, -5.852, 7.616], [-2.926, -2.926, 7.616], [-2.926, 0.0, 7.616], [0.0, 0.0, 7.616], [-4.389, -13.168, 7.616], [-4.389, -10.242, 7.616], [-4.389, -7.316, 7.616], [-4.389, -4.389, 7.616], [-4.389, -1.463, 7.616], [-7.316, -13.168, 7.616], [-7.316, -10.242, 7.616], [-1.463, -7.316, 7.616], [-1.463, -4.389, 7.616], [-1.463, -1.463, 7.616], [-4.389, -16.094, 7.616], [-7.316, -16.094, 7.616], [-4.385, -13.169, 9.689], [-4.387, -10.243, 9.692], [-4.388, -7.318, 9.694], [-4.39, -4.392, 9.695], [-4.392, -1.462, 9.693], [-7.321, -13.169, 9.691], [-7.319, -10.245, 9.693], [-1.465, -7.316, 9.694], [-1.462, -4.385, 9.694], [-1.46, -1.459, 9.692], [-4.385, -16.092, 9.689], [-7.32, -16.093, 9.692], [-5.858, -14.63, 9.628], [-5.859, -11.708, 9.629], [-5.864, -8.777, 9.632], [-5.861, -5.856, 9.634], [-5.851, -2.92, 9.634], [-2.921, -14.63, 9.628], [-2.921, -11.71, 9.629], [-2.916, -8.779, 9.634], [-2.917, -5.856, 9.635], [-2.928, -2.922, 9.633], [-2.932, 0.001, 9.63], [0.005, 0.003, 9.63], [-5.852, -14.631, 11.767], [-5.852, -11.706, 11.771], [-5.852, -8.778, 11.784], [-5.852, -5.846, 11.805], [-5.852, -2.916, 11.834], [-2.928, -14.63, 11.901], [-2.928, -11.712, 11.88], [-2.927, -8.789, 11.84], [-2.926, -5.859, 11.81], [-2.926, -2.928, 11.788], [-2.926, 0.002, 11.773], [-0.001, 0.01, 11.873], [-4.398, -13.171, 11.609], [-4.394, -10.252, 11.613], [-4.391, -7.327, 11.618], [-4.388, -4.396, 11.62], [-4.386, -1.464, 11.622], [-7.311, -13.169, 11.621], [-7.312, -10.243, 11.622], [-1.462, -7.311, 11.622], [-1.463, -4.377, 11.619], [-1.467, -1.45, 11.614], [-4.397, -16.088, 11.61], [-7.311, -16.093, 11.621], [-2.949, -3.299, 14.004], [-0.018, -2.087, 14.023], [-2.958, -0.186, 13.99], [-2.944, -6.452, 14.017], [-0.02, -5.301, 14.015], [-2.945, -9.682, 14.023], [-5.878, -8.442, 14.001], [-2.948, -12.998, 14.018], [-5.886, -11.551, 13.988], [-2.947, -16.341, 14.019], [-5.889, -14.646, 13.983], [-4.047, -5.012, 16.521], [-1.119, -3.548, 16.518], [-4.038, -1.838, 16.522], [-4.044, -8.208, 16.517], [-1.12, -6.739, 16.521], [-4.03, -11.427, 16.507], [-1.11, -9.91, 16.522], [-4.025, -14.659, 16.506], [-6.955, -13.072, 16.521], [-1.106, -0.333, 16.508], [-6.956, -16.232, 16.521], [-2.986, -3.483, 19.068], [-0.06, -1.887, 19.068], [-2.986, -0.29, 19.068], [-2.986, -6.675, 19.068], [-0.06, -5.079, 19.068], [-2.986, -9.867, 19.068], [-5.912, -8.271, 19.068], [-2.986, -13.059, 19.068], [-5.912, -11.463, 19.068], [-2.986, -16.252, 19.068], [-5.912, -14.656, 19.068], [-3.961, -5.079, 21.63], [-1.035, -3.483, 21.63], [-3.961, -1.887, 21.63], [-3.961, -8.271, 21.63], [-1.035, -6.675, 21.63], [-3.961, -11.463, 21.63], [-1.035, -9.867, 21.63], [-3.961, -14.656, 21.63], [-6.888, -13.059, 21.63], [-1.035, -0.29, 21.63], [-6.888, -16.252, 21.63]]}, "work_of_adhesion_is_capped": "The calculated work to part is larger than the metal's own work of cohesion, so the work of adhesion is the latter. The work to part is the interface's, and a margin of under about 0.1 J/m² doesn't settle which would break first.", "run_times": ["search of a film's placings with PET-MAD (140 atoms): 58 s on 16 vCPUs (AMD EPYC).", "r²SCAN+rVV10 relaxation of a slab, 5 runs (44 to 140 atoms): 24 to 603 s each on 16 vCPUs (AMD EPYC)."]}